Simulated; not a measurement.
{"formula": "GdPt3", "space_group": "Pm-3m", "property": "magnetic moments under pressure", "method": {"name": "r²SCAN, from cells of slightly less and more volume with the shape and atoms relaxed, at 0 K", "program": "dft", "known_error": "In our tests of r²SCAN on three strongly magnetic metals, the net moment's fall with pressure was within 12% of the measured one in two of them, but three times too small in YFe₂, and in 29 crystals whose d ln m/d ln V was 1 or more, another meta-GGA found no magnetic order in half, and typically differed by a factor of two in the rest."}, "notes": ["The values leave out spin–orbit coupling.", "The remaining notes are on the crystal's structure and ground state.", "A non-collinear magnetic order, of which none was calculated, may be lower.", "r²SCAN can choose the wrong magnetic order in a metal."], "structure": {"cell": {"a": 4.119}, "sites": [["Gd", "1a", 0, 0, 0], ["Pt", "3c", 0, 0.5, 0.5]], "relaxed_in": "r²SCAN", "starting_structure": "a measured one from the Crystallography Open Database"}, "values": {"log_moment_slope_with_log_volume": 0.03, "hydrostatic_bulk_modulus_GPa": 182}, "ground_state": {"method": "r²SCAN", "program": "dft", "energy_above_hull_meV_per_atom": 0, "magnetic_order": "antiferromagnetic"}, "notes_on_the_results": {"notes": ["With 2% less and more volume (steps of 0.02 in ln V), and the shape and atoms relaxed, in the same magnetic order, the pressure changes by +3.81 and −3.45 GPa, which is a bulk modulus of 182 GPa.", "The integral of the spin density's size, which is 1.81 μB per atom, changes by −0.07% when squeezed and by +0.06% when stretched, so d ln m/d ln V is 0.03."]}, "run_times": {"this_property": ["r²SCAN relaxation in a fixed cell, 3 runs (8 atoms, 9×9×9 k-mesh, spin-polarised, 1 step): 9 to 11 s each on 16 vCPUs (AMD EPYC), summing to 31 s."]}}